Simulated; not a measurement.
{"formula": "SbB2O4F", "space_group": "P3_2", "property": "refractive index and optical absorption", "method": {"name": "r²SCAN by independent particles, moved to HSE06's gap, without excitons, local fields, phonons or spin–orbit coupling", "program": "dft", "known_error": "In our tests on 54 crystals with direct gaps over 1.2 eV, it missed the refractive index measured below the gap by 3% on average, while Abbe numbers were about a quarter too high, and absorption near the edge was often only half the measured."}, "notes": ["If p, d or f levels of Sb form a band edge, spin–orbit coupling mixes them, which can brighten a weak or forbidden transition, though not one that parity forbids.", "The remaining notes are on the crystal's structure and ground state.", "The gap in r²SCAN is typically 20 to 30% too narrow, by our tests.", "With spin–orbit coupling a gap in r²SCAN is usually too narrow, so it needn't be nearer the real one than the gap without."], "caution": "Some of these results are doubtful; see the notes after them.", "structure": {"cell": {"a": 6.771, "c": 6.382}, "sites": [["Sb", "3a", 0.0338, 0.2754, 0], ["B", "3a", 0.0331, 0.3039, 0.4401], ["B", "3a", 0.5434, 0.3077, 0.993], ["O", "3a", 0.0711, 0.9003, 0.6349], ["O", "3a", 0.3132, 0.1435, 0.9247], ["O", "3a", 0.4546, 0.0521, 0.6129], ["O", "3a", 0.5547, 0.2884, 0.2202], ["F", "3a", 0.2252, 0.4737, 0.5441]], "relaxed_in": "r²SCAN", "starting_structure": "a guess, made by putting other elements into another crystal's structure, and relaxing or resizing it with learned potentials"}, "values": {"refractive_index_at_long_wavelengths": 1.86, "electronic_permittivity": 3.45, "refractive_index_at_589_nm": 1.89, "refractive_index_at_589_nm_by_polarisation": {"across c": 1.87, "along c": 1.92}, "birefringence_at_long_wavelengths": 0.046, "birefringence_at_589_nm": 0.05, "abbe_number": 38, "onset_of_direct_absorption_at_1_per_μm_eV": 5.72, "onset_above_band_gap_eV": 0.05, "onset_of_direct_absorption_at_10_per_μm_eV": 5.88, "direct_absorption_at_589_nm_per_μm": 0, "efficiency_of_an_ideal_solar_cell_0.5_μm_thick_by_direct_absorption_percent": 0.0}, "ground_state": {"method": "r²SCAN", "program": "dft", "energy_above_hull_meV_per_atom": 8, "magnetic_order": "none"}, "notes_on_the_results": {"notes": ["Every transition is moved up by 0.86 eV, which makes the least direct gap 5.72 eV, as in HSE06. The band gap in HSE06 is 5.68 eV, and without phonons nothing is absorbed between the two.", "The transition across r²SCAN's least direct gap, at L, is weak: its Kane energy 2|p|²/m is 0.89 eV, as a mean over polarisations (0.28 across c and 2.1 along c). The first transition at that point whose mean Kane energy is 1 eV or more lies 0.59 eV higher.", "The polarisations' onsets lie close together: their spread, from where one reaches 1 per μm to where all do, is 0.01 eV.", "Up to 13 eV, the mean ε₂, smoothed, has peaks of 4.4 at 6.8 eV and 4.8 at 7.4 eV.", "Spin–orbit coupling, which is left out, narrows the least direct gap by 0.10 eV, and may move the onsets by as much.", "The onsets share the error of HSE06's gap. In our tests on crystals other than halides to which it gave 4 to 6 eV, HSE06 missed 14 measured band gaps by 0.4 eV on average, nearly always too narrow, and 28 edges of absorption by as much, either way."]}, "run_times": {"this_property": ["HSE06 single point with band energies (24 atoms, 3×3×3 k-mesh, bands at 4 k-points): 28 s on 16 vCPUs (AMD EPYC).", "r²SCAN single point with independent-particle optics, 2 runs (24 atoms, 80 k-points): 34 s (1 k-point for the optics, 41 empty bands) and 10 min (61 empty bands) on 4 vCPUs (AMD EPYC).", "Together these used 51 vCPU-minutes."]}}